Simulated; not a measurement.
{"formula": "C8H11N3O3S", "space_group": "P-1", "property": "spin–orbit splittings at the band edges", "method": {"name": "r²SCAN with spin–orbit coupling", "program": "dft", "known_error": "In our tests on 11 semiconductors with no atom heavier than tellurium, r²SCAN's split-off energies were typically 5% under the measured ones (in Carrier and Wei, arXiv:cond-mat/0403409), while its gaps are usually too narrow, and its spin splittings have had only one test against measurement (Sakano et al., arXiv:1205.3005)."}, "notes": ["The bands, and so the gap, were made self-consistent with spin–orbit coupling, with no atom moved.", "The crystal has an inversion, which with time reversal keeps every level twofold, so no band's spins are split.", "Coordinates of k are in the reciprocal axes of the conventional cell.", "The remaining notes are on the crystal's structure and ground state.", "In a crystal of molecules, the gap in r²SCAN+rVV10 was typically 35 to 45% narrower than by G₀W₀ in our tests."], "caution": "The crystal's structure or ground state is in some doubt; see the notes after the results.", "structure": {"cell": {"a": 7.654, "b": 7.914, "c": 9.082, "alpha": 77.35, "beta": 96.24, "gamma": 111.14}, "sites": [["C", "2i", -0.0053, -0.0088, 0.2065], ["C", "2i", 0.0721, 0.7318, 0.1867], ["C", "2i", 0.131, 0.9089, 0.2189], ["C", "2i", 0.1871, 0.1015, 0.8389], ["C", "2i", 0.2281, 0.2744, 0.8734], ["C", "2i", 0.2723, 0.0911, 0.4757], ["C", "2i", 0.3333, 0.0251, 0.2351], ["C", "2i", 0.4291, 0.7388, 0.6505], ["H", "2i", 0.0341, 0.1299, 0.2279], ["H", "2i", 0.1547, -0.0386, 0.4849], ["H", "2i", 0.2107, 0.5591, 0.9639], ["H", "2i", 0.2207, 0.2061, 0.4614], ["H", "2i", 0.2957, 0.0411, 0.851], ["H", "2i", 0.3408, 0.7497, 0.7312], ["H", "2i", 0.3668, 0.3501, 0.9142], ["H", "2i", 0.3583, 0.0895, 0.5795], ["H", "2i", 0.3861, 0.7659, -0.0078], ["H", "2i", 0.3639, 0.7501, 0.5379], ["H", "2i", 0.4468, 0.6041, 0.6806], ["O", "2i", 0.1058, 0.4091, 0.2376], ["O", "2i", 0.3778, 0.6719, 0.3035], ["O", "2i", 0.4379, 0.043, 0.1333], ["N", "2i", 0.1012, 0.3566, 0.8592], ["N", "2i", 0.3026, 0.6344, 0.0373], ["N", "2i", 0.3883, 0.1152, 0.3506], ["S", "2i", 0.2242, 0.6002, 0.202]], "relaxed_in": "r²SCAN+rVV10", "starting_structure": "a measured one from the Crystallography Open Database"}, "values": {"r²SCAN_gap_without_the_coupling_eV": 3.76, "r²SCAN_gap_with_the_coupling_eV": 3.76, "valence_top_at": "zone-boundary point k = (0, 0.5, 0)", "conduction_bottom_at": "near k = (0.13, 0.25, 0.42)", "valence_spin_splitting_meV": 0, "valence_spin_splitting_coefficient_α_eV_Å": 0, "conduction_spin_splitting_meV": 0, "conduction_spin_splitting_coefficient_α_eV_Å": 0}, "ground_state": {"method": "r²SCAN+rVV10", "program": "dft", "energy_above_hull_meV_per_atom": 235, "magnetic_order": "none"}, "notes_on_the_results": {"notes": ["Without the coupling, neither edge is a threefold level that lies clear of the other bands, so no split-off energy is given.", "The remaining notes are on the crystal's structure and ground state.", "The crystal's relaxation moved far from the starting structure.", "Its volume ends 10% smaller than in the measured structure from which it began. The calculation leaves out thermal and zero-point expansion."]}, "run_times": {"this_property": ["r²SCAN single point, 2 runs (52 atoms): 17 s (3×3×3 k-mesh) and 22 s (80 k-points) on 16 vCPUs (Intel Xeon).", "r²SCAN single point with band energies, 2 runs (52 atoms, 3×3×3 k-mesh): 25 s (bands at 108 k-points) and 35 s (bands at 69 k-points) on 16 vCPUs (Intel Xeon).", "r²SCAN+SOC single point with band energies (52 atoms, 3×3×3 k-mesh, with a search for the band edges over many further k-points): 31 s on 16 vCPUs (Intel Xeon).", "Together these used 35 vCPU-minutes."]}}